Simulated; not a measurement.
{"formula": "GeAsSe", "space_group": "Pnna", "property": "vacancy", "of": {"defect": "Se vacancy", "charge": 0}, "method": {"name": "r²SCAN+rVV10 supercell, relaxed in a fixed cell", "program": "dft", "known_error": "In 25 pure metals the vacancy's energy was 0.3 eV from the measured one on average and up to 1.1 eV off, and five vacancies other than O's in compounds with a gap were 0.2 to 1.1 eV too low; no alloy or metallic compound was checked, and of magnetic compounds only two oxides, whose O vacancies were 0.3 and 0.9 eV too high."}, "notes": ["It is in a supercell of 72 atoms that repeats every 10.2 Å.", "In the compound the chemical potential of Se is at most its element's, and wherever it is lower, the vacancy costs less by as much.", "Only the neutral defect was calculated, though in a crystal with a gap a charged one may cost less.", "The remaining notes are on the crystal's structure and ground state.", "The gap in r²SCAN+rVV10 is typically 20 to 30% too narrow, by our tests."], "structure": {"cell": {"a": 5.085, "b": 10.188, "c": 11.907}, "sites": [["Ge", "4c", 0.25, 0, 0.2343], ["Ge", "4d", 0.7052, 0.25, 0.25], ["As", "8e", 0.0785, 0.5855, 0.8688], ["Se", "8e", 0.0716, 0.6566, 0.39]], "relaxed_in": "r²SCAN+rVV10", "starting_structure": "a measured one from the Crystallography Open Database"}, "values": {"formation_energy_with_its_atom_put_in_its_element_eV": 1.66, "the_same_with_no_atom_moved_eV": 2.37, "element_as": "trigonal Se (space group P3_121)", "change_of_net_moment_muB": 0.0}, "ground_state": {"method": "r²SCAN+rVV10", "program": "dft", "energy_above_hull_meV_per_atom": 0, "magnetic_order": "none"}, "notes_on_the_results": {"notes": ["Relaxing moves the nearest atoms: 2 Ge by 0.21 to 0.32 Å inwards. The only distance that shortens by 0.4 Å or more, to under 3.6 Å, is Ge–Ge, from 3.45 to 2.67 Å.", "The crystal's gap in r²SCAN+rVV10 is 1.81 eV, and the vacancy leaves 2.0 empty states in it, about 1.5 eV above the valence band. Its filled levels lie in the valence band or near it, so any electrons that it frees lie that low, which doesn't rule out a deep donor.", "A learned potential (PET-OMat) gave DFT its first guess, and found no other low minimum by pushing the atoms around this vacancy. From the undistorted crystal, DFT reached the same energy."]}, "run_times": {"this_property": ["The learned potential PET-OMat, relaxations of a supercell with a vacancy (71 atoms, 1 defect position): 35 s on 16 vCPUs (Intel Xeon).", "r²SCAN+rVV10 relaxation in a fixed cell, 3 runs (4 k-points): from 47 s (71 atoms, 5 steps) to 85 s (71 atoms, 8 steps) on 16 vCPUs (AMD EPYC), summing to 3.1 min.", "r²SCAN+rVV10 single point, 6 runs (71 atoms): from 37 s (4 k-points) to 80 s (12 k-points) on 16 vCPUs (AMD EPYC), summing to 5.9 min.", "r²SCAN+rVV10 single point, 2 runs (24 atoms): 22 s (12 k-points) and 47 s (36 k-points) on 4 vCPUs (Intel Xeon).", "Together these used 2.6 vCPU-hours.", "Its runs, timed or not, include those on the perfect crystal, but not any shared ones behind its element's energy."]}}